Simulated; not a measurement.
{"formula": "Sr3Fe2SnO9", "space_group": "P-3m1", "property": "magnetic ordering temperature, exchange couplings and magnons", "method": {"name": "r²SCAN linear response, with a classical Monte Carlo", "program": "The DFT code and UppASD 6.0.2"}, "notes": ["The spins are turned slightly, with all the electrons free to relax, and the energy is mapped on E = −Σ J e·e over pairs of unit vectors, so a positive J favours parallel spins.", "The response leaves out the U with which the crystal was relaxed.", "The Curie–Weiss temperature is much rougher than an ordering temperature, and can have the wrong sign where couplings compete.", "A coupling's neighbours are the number of such pairs that an atom of its first site has, on average.", "An element's sites are numbered as they come in the structure.", "The values leave out spin–orbit coupling.", "The remaining notes are on the crystal's structure and ground state.", "r²SCAN+U can choose the wrong magnetic order, or give one to a crystal that really has none."], "caution": "Some of these results are doubtful; see the notes after them.", "structure": {"cell": {"a": 5.551, "c": 6.795}, "sites": [["Sr", "1a", 0, 0, 0], ["Sr", "2d", "1/3", "2/3", 0.3262], ["Fe", "2d", "1/3", "2/3", 0.837], ["Sn", "1b", 0, 0, 0.5], ["O", "3e", 0.5, 0, 0], ["O", "6i", 0.1706, 0.8294, 0.6744]], "relaxed_in": "r²SCAN+U (U = 2.5 eV on Fe)", "starting_structure": "a calculated one from the Alexandria database"}, "values": {"curie_temperature_K": 278, "mean_field_temperature_K": 731, "curie_weiss_temperature_K": 731, "model_keeps_the_order": true, "magnon_bandwidth_meV": 198, "spin_wave_stiffness_meV_Å2": 45, "exchange_stiffness_pJ_per_m": 0.8, "mean_spins_with_what_they_induce_μB": {"Fe": 4.0}, "chief_couplings": [{"pair": "Fe–Fe", "distance_Å": 3.9, "neighbours": 3, "J_meV": 64.7}, {"pair": "Fe–Fe", "distance_Å": 5.59, "neighbours": 3, "J_meV": 2.7}, {"pair": "Fe–Fe", "distance_Å": 6.79, "neighbours": 3, "J_meV": -0.8}, {"pair": "Fe–Fe", "distance_Å": 6.79, "neighbours": 2, "J_meV": -0.5}]}, "ground_state": {"method": "r²SCAN+U", "program": "dft", "energy_above_hull_meV_per_atom": 38, "magnetic_order": "ferromagnetic"}, "notes_on_the_results": {"notes": ["An oxide or a halide without a gap is often a false metal, whose couplings can be far from the real crystal's.", "In this calculation it is a metal. The moments on O1 (0.10 μB) and O2 (0.11 μB) count as induced, and not as spins. Induced moments are by Hirshfeld's partitioning.", "All of one atom's couplings add up to: Fe +189 meV. The model fades them out between 12 and 24 Å, and each sum is of the faded ones, though the chief couplings are given whole.", "In the model this order is stable against every small turn, so no spiral, canting or other order lies lower.", "In one direction its order has next to no stiffness, since its layers or chains are hardly coupled or since couplings cancel, and a lone layer or chain of such spins never quite orders. So the Monte Carlo's figure is only an estimate: the temperature at which the order spreads across the finite sample that was simulated, or across one of its layers. Whether and where the real crystal orders would depend on its anisotropy and on quantum fluctuations, which are left out.", "The magnons are from linear spin-wave theory without anisotropy. Their stiffness is the geometric mean of three principal values that run from 3.0 to 180 meV Å². The higher magnons would be broadened by the electrons' spin flips.", "The response is on a k-mesh of 486 points, with a smearing of 0.1 eV.", "A metal's distant couplings converge slowly. In our test on 142 metals of up to 16 atoms, by the force theorem, a k-mesh 1.5 times as fine, with the couplings faded out by 36 Å, changed the mean-field temperature by a median 1%. It changed those stiffnesses and magnon speeds that we would give as values by a median 3%, and one in ten by over 14%, and it reversed the order's stability against small turns in 9 of the metals.", "The remaining notes are on the crystal's structure and ground state.", "The Fe ions lie on a symmetry axis and, by a rough count from the net moment, may have their d level partly filled, and no run started from a Jahn–Teller distortion that alternates from ion to ion. So r²SCAN+U could have missed a gap that needs such a distortion, or an order of the orbitals or charges.", "The crystal comes out as a metal with its U, which suits insulators: a U favours moments, and an order of charges or orbitals that would open a gap can be missed."]}, "run_times": {"this_property": ["r²SCAN single point (15 atoms, 100 k-points, spin-polarised, light settings): 15 s on 4 vCPUs (AMD EPYC).", "r²SCAN single point with exchange couplings (15 atoms, 486 k-points, spin-polarised): 11 min on 4 vCPUs (Intel Xeon).", "UppASD, classical Heisenberg Monte Carlo temperature scan with the model's ground state and spin waves (2 spins and 627 couplings per cell, supercells of some thousands of spins): 5.3 min on 2 vCPUs (AMD EPYC).", "Together these used 56 vCPU-minutes."]}}